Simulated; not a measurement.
{"formula": "Ra2PdH6", "space_group": "Cmce", "property": "refractive index and optical absorption", "method": {"name": "r²SCAN by independent particles, moved to HSE06's gap, without excitons, local fields, phonons or spin–orbit coupling", "program": "dft", "known_error": "In our tests on 54 crystals with direct gaps over 1.2 eV, it missed the refractive index measured below the gap by 3% on average, while Abbe numbers were about a quarter too high, and absorption near the edge was often only half the measured."}, "notes": ["The onsets share the error of HSE06's gap. In our tests on nine compounds of Pd, Pt or Ir without moments, none an oxide, fluoride or chloride, HSE06 missed the measured gap by 0.3 eV on average, either way.", "Coordinates of k are in the reciprocal axes of the conventional cell.", "The remaining notes are on the crystal's structure and ground state.", "Nearly all the compounds of Ra from which the hull is built are copies of like elements' compounds, so a missing competing phase is likelier than usual.", "The gap in r²SCAN is typically 20 to 30% too narrow, by our tests."], "values": {"refractive_index_at_long_wavelengths": 2.21, "electronic_permittivity": 4.88, "refractive_index_at_589_nm": 2.41, "refractive_index_at_589_nm_by_polarisation": {"along a": 2.2, "along b": 2.51, "along c": 2.51}, "birefringence_at_long_wavelengths": 0.16, "birefringence_at_589_nm": 0.314, "abbe_number": 5.7, "onset_of_direct_absorption_at_1_per_μm_eV": 2.88, "onset_above_band_gap_eV": 0.02, "onset_of_direct_absorption_at_10_per_μm_eV": 2.97, "direct_absorption_at_589_nm_per_μm": 0, "efficiency_of_an_ideal_solar_cell_0.5_μm_thick_by_direct_absorption_percent": 5.9}, "structure": {"cell": {"a": 15.059, "b": 6.15, "c": 6.154}, "sites": [["Ra", "8d", 0.3587, 0, 0], ["Pd", "4a", 0, 0, 0], ["H", "8d", 0.1099, 0, 0], ["H", "8e", 0.25, 0.2501, 0.25], ["H", "8f", 0, 0.1909, 0.1913]], "relaxed_in": "r²SCAN", "starting_structure": "a guess, made by putting other elements into another crystal's structure, with its cell estimated from like compounds, by learned potentials and a fit to DFT's volumes"}, "ground_state": {"method": "r²SCAN", "program": "dft", "energy_above_hull_meV_per_atom": 0, "magnetic_order": "none"}, "notes_on_the_results": {"notes": ["Every transition is moved up by 0.73 eV, which makes the least direct gap 2.88 eV, as in HSE06. The band gap in HSE06 is 2.86 eV, and without phonons nothing is absorbed between the two.", "The transition across r²SCAN's least direct gap, at a point near k = (1, 0, 0.43), is allowed: its Kane energy 2|p|²/m is 1.50 eV, as a mean over polarisations (0.00 along a, 0.00 along b and 4.5 along c). Another strong transition lies only 0.14 eV higher, and isn't counted.", "Some polarisation reaches 1 per μm at 2.88 eV, and at 3.38 eV all of them do, a spread of 0.50 eV. By axis, it is first reached at 3.38 eV along a, 2.89 eV along b and 2.88 eV along c.", "Up to 10 eV, the mean ε₂, smoothed by 0.1 eV, has peaks of 8.3 at 3.2 eV, 4.5 at 6.1 eV and 4.3 at 7.9 eV.", "Sunlight (AM1.5G) offers 2.7 mA/cm² above the band gap of 2.86 eV, of which a film 500 nm thick on a mirror, with no reflection at its front, absorbs 2.5. With only the radiative loss of a perfect absorber with that gap, a film's efficiency would be 5.9%."]}, "run_times": {"this_property": ["HSE06 single point with band energies (18 atoms, 36 k-points, bands at 7 k-points): 31 s on 16 vCPUs (Intel Xeon).", "r²SCAN single point with independent-particle optics, 2 runs (18 atoms, 75 k-points): 46 s (1 k-point for the optics, 57 empty bands) and 13 min (89 empty bands, k·p interpolation between the k-points) on 4 vCPUs (Intel Xeon).", "Together these used 64 vCPU-minutes."]}}